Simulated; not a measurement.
{"formula": "Sr2Ni3PdSb4", "space_group": "P-4m2", "property": "Mössbauer parameters", "of": {"nucleus": "121Sb"}, "method": {"name": "r²SCAN", "program": "dft", "known_error": "In our tests its isomer shifts missed 16 measured ones by 0.5 mm/s on average, and its quadrupole couplings missed 83 measured ones of various elements, three of them Sb's, by 10% in the median."}, "notes": ["The parameters are for atoms at rest. Velocities are for the γ ray of 37.13 keV. The coupling is eQVzz, for the ground level's tabulated quadrupole moment Q of −543 mb (Stone, IAEA, INDC(NDS)-0833, 2021). A site's number counts its element's sites in the structure's order.", "The isomer shift is against InSb, from the density at the nucleus by a straight line that is fitted to the measured shifts of 16 sites. In our tests that line put InSb itself at +0.47 mm/s, and not at zero. How well it ranks similar crystals hasn't been tested.", "Spin–orbit coupling is left out, which can move the gradients at and beside Sb. In our tests it moved some heavy elements' by next to nothing, and Bi's in Bi₂Se₃ by over half."], "structure": {"cell": {"a": 4.553, "c": 10.266}, "sites": [["Sr", "2g", 0, 0.5, 0.2443], ["Ni", "1a", 0, 0, 0], ["Ni", "2g", 0, 0.5, 0.6182], ["Pd", "1b", 0.5, 0.5, 0], ["Sb", "1c", 0.5, 0.5, 0.5], ["Sb", "1d", 0, 0, 0.5], ["Sb", "2g", 0, 0.5, 0.8668]], "relaxed_in": "r²SCAN", "starting_structure": "a calculated one from the Alexandria database"}, "values": {"sites": {"Sb1": {"isomer_shift_mm_per_s": 0.05, "quadrupole_coupling_mm_per_s": 8.69, "Vzz_1e21_V_per_m2": -19.8, "asymmetry": 0, "Vzz_axis": "along c"}, "Sb2": {"isomer_shift_mm_per_s": 0.01, "quadrupole_coupling_mm_per_s": 9.05, "Vzz_1e21_V_per_m2": -20.6, "asymmetry": 0, "Vzz_axis": "along c"}, "Sb3": {"isomer_shift_mm_per_s": 1.61, "quadrupole_coupling_mm_per_s": 0.84, "Vzz_1e21_V_per_m2": -1.92, "asymmetry": 0.11, "Vzz_axis": "at right angles to c"}}, "mean_isomer_shift_mm_per_s": 0.82}, "ground_state": {"method": "r²SCAN", "program": "dft", "energy_above_hull_meV_per_atom": 4, "magnetic_order": "none"}, "notes_on_the_results": {"notes": ["By Löwdin's projections, Sb1's valence shell holds 1.61 s and 3.51 p electrons, of which the p orbital along the axis of Vzz holds 1.33 electrons, and the two across it 1.09 each on average; Sb2's valence shell holds 1.61 s and 3.50 p electrons, of which the p orbital along the axis of Vzz holds 1.33 electrons, and the two across it 1.09 each on average; Sb3's valence shell holds 1.51 s and 3.69 p electrons, of which the p orbital along the axis of Vzz holds 1.26 electrons, and the two across it 1.21 each on average. These counts move charge from anions to cations, so they compare only between sites with like neighbours, and to about 0.03 electron. In our tests such counts followed large changes of a gradient, but not always those of about 10%. In a few test crystals an s electron was worth about −19 mm/s of shift, and a p electron +1."]}, "run_times": {"this_property": ["r²SCAN single point with electric field gradients, 2 runs (10 atoms): 19 s (968 k-points) and 35 s (1,960 k-points) on 16 vCPUs (AMD EPYC).", "r²SCAN single point (10 atoms, 432 k-points): 56 s on 4 vCPUs (AMD EPYC).", "Together these used 18 vCPU-minutes."]}}